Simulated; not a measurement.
{"formula": "Bi4O4Se3", "space_group": "Amm2", "property": "relaxed structure and formation energy", "method": {"name": "r²SCAN", "program": "dft", "known_error": "On oxides and halides in our tests, it missed measured formation enthalpies by 0.07 eV per atom and volumes by 1% on average. Its competing phases and elements may have used any of our builds. Put on one zero, their energies agreed within 0.13 meV per atom in nine of ten, but about one magnetic run in fifty ended in another state."}, "notes": ["A learned potential took the relaxation's first steps, and DFT finished it. No distortion of lower symmetry was looked for, except any that an order of spins or orbitals brings, so the crystal may be unstable against one.", "The values with spin–orbit coupling rest on a further run, with no atom moved. All the others leave it out. In our tests on four compounds of Pb, formation energies lay 0.12 eV per atom below measured enthalpies on average without the coupling, and 0.03 below with it.", "The hull is built from a list of measured and predicted phases of these elements, in the same method. Most of those were relaxed by a learned potential and then loosely by DFT, which in a few left the potential's cell as it was.", "Without spin–orbit coupling, which lowers free atoms of Tl, Pb, Bi and Po, the cohesive energy is too high.", "A label such as Bi1 counts that element's sites, in the structure's order.", "The formation energy is relative to rhombohedral Bi, O₂ molecules and trigonal Se.", "Our list of phases has no other structure of this formula, so none was compared.", "Its two gaps alone don't show whether spin–orbit coupling has inverted the bands.", "Without spin–orbit coupling, the gap in r²SCAN of a compound of Pb, Bi or Po can be far wider than the real one, as it is in PbTe and Bi₂Te₃.", "With spin–orbit coupling a gap in r²SCAN is usually too narrow, unless the bands are inverted, so it needn't be nearer the real one than the gap without."], "values": {"formation_energy_eV_per_atom": -0.904, "energy_above_hull_meV_per_atom": 49, "cohesive_energy_eV_per_atom": 3.46, "band_gap_eV": 0.91, "gap_is_direct": false, "least_direct_gap_eV": 1.23, "density_g_per_cm3": 8.65, "volume_Å3_per_atom": 19.84, "magnetic_order": "none", "formation_energy_with_spin_orbit_eV_per_atom": -0.743, "band_gap_with_spin_orbit_eV": 0.38, "least_direct_gap_with_spin_orbit_eV": 0.49, "dimensions_of_bonding": 3, "is_polar": true, "nearest_neighbours_Å": {"Bi–O": 2.25, "Se–Se": 2.44}, "neighbours": {"Bi1": "4 O (2 at 2.25 and 2 at 2.31 Å) and 2 Se at 3.34 Å [1 more Se at 3.94 Å]", "Bi2": "4 O (2 at 2.34 and 2 at 2.36 Å) and 4 Se at 3.18 Å", "Bi3": "4 O (2 at 2.39, 1 at 2.40 and 1 at 2.46 Å) and 4 Se (2 at 3.10 and 2 at 3.12 Å) [distorted BiO₄Se₄ square antiprism]", "O1": "4 Bi (2 at 2.25 and 2 at 2.40 Å)", "O2": "4 Bi (2 at 2.34 and 2 at 2.46 Å)", "O3": "4 Bi (1 at 2.31, 1 at 2.36 and 2 at 2.39 Å)", "Se1": "2 Se at 3.06 Å and 6 Bi (4 at 3.12 and 2 at 3.34 Å)", "Se2": "2 Se at 2.44 and 3.06 Å and 4 Bi (2 at 3.10 and 2 at 3.18 Å)"}, "shortest_distances_of_other_pairs_Å": {"Bi–Bi": 3.72}, "lowest_mixture_of_other_formulas": [{"formula": "Bi2O2Se", "space_group": "I4/mmm", "share_of_atoms": 0.909, "formation_energy_eV_per_atom": -1.048, "structure_is_from": "the Materials Project"}, {"formula": "Se", "share_of_atoms": 0.091}], "energy_above_that_mixture_meV_per_atom": 49}, "structure": {"cell": {"a": 8.379, "b": 3.923, "c": 13.282}, "sites": [["Bi", "2a", 0, 0, 0], ["Bi", "2b", 0.5, 0, 0.0165], ["Bi", "4c", 0.2324, 0, 0.6879], ["O", "2a", 0, 0, 0.5824], ["O", "2b", 0.5, 0, 0.612], ["O", "4c", 0.2402, 0, 0.0848], ["Se", "2a", 0, 0, 0.2969], ["Se", "4c", 0.3542, 0, 0.3516]], "relaxed_in": "r²SCAN", "before_relaxation": {"source": "a calculated one, made by putting other elements into a structure from the Materials Project or the Crystallography Open Database and relaxing it with the learned potential PET-OMat", "space_group": "Amm2", "cell": {"a": 8.443, "b": 3.973, "c": 13.27}, "sites": [["Bi", "2a", 0, 0, 0], ["Bi", "2b", 0.5, 0, 0.015], ["Bi", "4c", 0.2347, 0, 0.6884], ["O", "2a", 0, 0, 0.5854], ["O", "2b", 0.5, 0, 0.6128], ["O", "4c", 0.2415, 0, 0.0862], ["Se", "2a", 0, 0, 0.3026], ["Se", "4c", 0.353, 0, 0.3529]]}}, "notes_on_the_results": {"notes": ["Through its 4 O and 2 Se, Bi1 shares edges with 8 Bi, and corners with 6 Bi (Bi–O/Se–Bi 128 to 138°). Through its 4 O and 4 Se, Bi2 shares faces with 2 Bi, edges with 6 Bi, and corners with 6 Bi. Through its 4 O and 4 Se, Bi3 shares faces with 3 Bi, edges with 6 Bi, and corners with 7 Bi.", "No moments survive from a start with parallel spins.", "The band gap is indirect, from the zone-boundary point k = (0.5, 0, 1) to Γ. The least direct gap lies at a point near k = (0.28, 0, 0). Here k is in the reciprocal axes of the conventional cell."]}, "run_times": {"relaxation_and_ground_state": ["The learned potential PET-MAD, first guess at the structure, which DFT may not use (11 atoms): 11 s on 4 vCPUs (Intel Xeon).", "r²SCAN single point, 2 runs (11 atoms): 9 s (81 k-points) and 16 s (48 k-points, spin-polarised) on 4 vCPUs.", "r²SCAN relaxation, 2 runs (11 atoms): 19 s (240 k-points, 2 steps) and 33 s (96 k-points, 9 steps) on 4 vCPUs.", "r²SCAN single point with band energies, 3 runs (11 atoms, 120 k-points): from 19 s (bands at 28 k-points) to 48 s (bands at 118 k-points) on 4 vCPUs (Intel Xeon), summing to 1.7 min.", "r²SCAN+SOC single point with band energies, 2 runs (11 atoms, 81 k-points): 54 s (bands at 12 k-points) and 63 s (with a search for the band edges over many further k-points) on 4 vCPUs (Intel Xeon 6975P-C).", "Together these used 20 vCPU-minutes."]}}